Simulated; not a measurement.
{"formula": "BaGeV2O8", "space_group": "P-3", "property": "effective masses", "method": {"name": "r²SCAN without spin–orbit coupling or phonons, as the bare bands' conductivity masses, averaged over each edge's carriers at 300 K", "program": "The DFT code and BoltzTraP2 26.3.1"}, "notes": ["A carrier's mass is the harmonic mean over directions.", "The distance to the next band is the least at one k-point, among the states within 0.1 eV of the edge.", "Coordinates of k are in the reciprocal axes of the conventional cell.", "The remaining notes are on the crystal's structure and ground state.", "In our tests on thirteen oxides of pentavalent V, the gap in r²SCAN was from 13% narrower than the measured one to 30% wider, and more often wider."], "caution": "Some of these results are doubtful; see the notes after them.", "values": {"electron_mass_mₑ": 3.1, "electron_masses_by_direction_mₑ": {"in the ab plane": 2.6, "along c": 5.0}, "electron_density_of_states_mass_mₑ": 4.5, "effective_density_of_conduction_states_at_300_K_per_cm3": 2.4e+20, "conduction_bottom_at": "near k = (0.65, −0.32, 0.26)", "distance_to_the_next_conduction_band_eV": 0.32, "hole_mass_mₑ": 3.1, "hole_masses_by_direction_mₑ": {"in the ab plane": 3.5, "along c": 2.6}, "hole_density_of_states_mass_mₑ": 12, "effective_density_of_valence_states_at_300_K_per_cm3": 1e+21, "valence_top_at": "M", "distance_to_the_next_valence_band_eV": 0.0}, "structure": {"cell": {"a": 5.218, "c": 7.249}, "sites": [["Ba", "1a", 0, 0, 0], ["Ge", "1b", 0, 0, 0.5], ["V", "2d", "1/3", "2/3", 0.2788], ["O", "2d", "1/3", "2/3", 0.0511], ["O", "6g", 0.0682, 0.3138, 0.3438]], "relaxed_in": "r²SCAN", "starting_structure": "a calculated one from the Alexandria database"}, "ground_state": {"method": "r²SCAN", "program": "dft", "energy_above_hull_meV_per_atom": 0, "magnetic_order": "none"}, "notes_on_the_results": {"on_the_method": {"known_error": "We have no test on bands as narrow as its electrons' and holes', whose masses depend strongly on the functional, and whose real carriers often hop as small polarons."}}, "run_times": {"this_property": ["r²SCAN single point with band energies, 2 runs (12 atoms, 72 k-points): 9 s (bands at 2 k-points) and 16 s (bands at 68 k-points) on 4 vCPUs (AMD EPYC).", "r²SCAN single point with band energies, 4 runs (12 atoms, 72 k-points): from 10 s (bands at 293 k-points) to 18 s (bands at 219 k-points) on 16 vCPUs (AMD EPYC), summing to 62 s.", "BoltzTraP2, band interpolation and Boltzmann transport (12 atoms, 8 bands, 540 irreducible k-points): 11 s on 4 vCPUs (Intel Xeon).", "Together these used 19 vCPU-minutes."]}}